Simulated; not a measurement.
{"formula": "InSe3", "space_group": "P1", "property": "point defect", "of": {"defect": "F on Se's site", "site": ["Se", "1a", 0.5559, 0.9015, 0.8641]}, "method": {"name": "HSE06 supercell at one k-point, with the atoms held where r²SCAN+rVV10 left them after a search in PBEsol, and corrected for its size", "program": "VASP 6.6.1, with our DFT code for the band gap and the permittivities, and pydefect 0.10.1 for the correction"}, "notes": ["Only the nearest neighbours are listed, so longer bonds may be left out."], "caution": "The crystal's structure or ground state is in some doubt; see the notes after the results.", "structure": {"cell": {"a": 4.102, "b": 7.622, "c": 8.078, "alpha": 67.22, "beta": 84, "gamma": 81}, "sites": [["In", "1a", 0, 0, 0], ["In", "1a", 0.4339, 0.4613, 0.7293], ["Se", "1a", 0.2597, 0.8247, 0.5396], ["Se", "1a", 0.4144, 0.5359, 0.2465], ["Se", "1a", 0.4706, 0.2672, 0.5252], ["Se", "1a", 0.5559, 0.9015, 0.8641], ["Se", "1a", 0.9059, 0.3609, 0.9621], ["Se", "1a", 0.9793, 0.7258, 0.347]], "relaxed_in": "r²SCAN+rVV10", "starting_structure": "a calculated one from the Alexandria database"}, "values": {"host_band_gap_eV": 1.4, "stable_charges": [1, -1], "transition_levels": [{"charges": "+1/-1", "above_valence_band_eV": 0.69, "below_conduction_band_eV": 0.71}]}, "ground_state": {"method": "r²SCAN+rVV10", "program": "our DFT code", "energy_above_hull_meV_per_atom": 85, "magnetic_order": "none"}, "notes_on_the_results": {"notes": ["Charges from +1 to −1 were calculated, in a supercell of 48 atoms whose images lie 10.9 Å apart. There, at one mean-value k-point, away from Γ, VASP relaxed 13 defect structures with PBEsol, and then, with r²SCAN+rVV10, the best at each charge that the defect held. A relaxation stops, often at its first step in the second functional, once it is predicted to gain under 4 meV more in the first or 8 meV in the second, and that gain is counted. One that runs out of steps may have up to 50 meV left. The size correction (after Kumagai and Oba) uses a static permittivity of 8.7 to 19.7 by axis. Of three sites it is on the one that is lowest at a charge of +1, by 0.75 and 1.06 eV in PBEsol. Its other charges were started only there, and on another site its levels may differ. Of the six sites that Se has, only three were calculated.", "VASP then ran HSE06 on three of the defect's structures and on the perfect cell, with the atoms held. Those are the states that were stable in r²SCAN or might become so, and the hybrid hasn't tested any other charge. The valence-band top is the perfect cell's highest level, moved by r²SCAN's step from its k-point to the true top, and the gap of 1.4 eV is HSE06's by our DFT code.", "As the Fermi level rises through the gap, the defect's charge goes from +1 to −1. (+1/−1) lies 0.69 eV above the valence-band top and 0.71 eV below the conduction-band bottom. It takes more than one electron at once (negative U), and there the charge 0 lies 0.50 eV higher.", "Counting from the valence-band top, the study from r²SCAN+rVV10's energies, in the same gap, has (+1/−1) at 0.58 eV.", "At a charge of +1, it has 2 In at 2.17 Å, where Se had 2 In at 2.56 Å and 1 Se at 3.06 Å (of which 1 Se is now 3.27 Å away), and lies 1.2 Å off the site. At a charge of −1, it has 2 In at 2.07 to 2.24 Å, where Se had 2 In at 2.56 Å and 1 Se at 3.06 Å (of which 1 Se is now 3.48 Å away), and lies 1.4 Å off the site, and one Se atom has moved 1.3 Å towards the defect's site.", "The remaining notes are on the crystal's structure and ground state.", "Another structure of this formula, one from Alexandria in space group P1 too but with its atoms arranged differently, lies 22 meV per atom below the crystal.", "At its size, the gap in r²SCAN+rVV10 is typically 20 to 40% too narrow, by our tests, and can be under half the real one."], "on_the_method": {"known_error": "Twenty donors' levels were 0.13 eV from measured ones on average, but the eight deeper than 0.1 eV were 0.3 off and the worst 1.2."}}, "run_times": {"this_property": ["Our DFT code, r²SCAN single point (8 atoms, 48 k-points): 16 s on 4 vCPUs (AMD EPYC).", "Our DFT code, r²SCAN single point (8 atoms, 180 k-points): 14 s on 16 vCPUs (AMD EPYC).", "Our DFT code, r²SCAN single point with band energies (8 atoms, 96 k-points, bands at 298 k-points): 22 s on 16 vCPUs (AMD EPYC).", "Our DFT code, r²SCAN single point with band energies (8 atoms, 96 k-points, bands at 22 k-points): 32 s on 4 vCPUs (AMD EPYC).", "Our DFT code, HSE06 single point with band energies (8 atoms, 72 k-points, bands at 5 k-points): 6.3 min on 16 vCPUs (Intel Xeon).", "Our DFT code, r²SCAN single point with band energies (8 atoms, 96 k-points, bands at 4 k-points): 28 s on 4 vCPUs (Intel Xeon).", "Our DFT code, r²SCAN DFPT Γ-point phonons, permittivity and Born charges with their ground state (8 atoms, 96 k-points, further k-points of its own for the field's response): 4.1 min on 16 vCPUs (Intel Xeon).", "pydefect, finite-size charge corrections, 14 runs: 2 to 3 s each on 4 vCPUs, summing to 31 s.", "Its runs, timed or not, include those on the perfect crystal, and the semilocal search for the defect's structures."]}}